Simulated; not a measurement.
{"formula": "Sr2Pd3Sn4Ge", "space_group": "P-4m2", "property": "phonon spectrum", "method": {"name": "harmonic phonons by finite displacements in r²SCAN", "program": "Our DFT code for the forces and phonopy 4.13 for the interpolation, with our own scripts for the force constants and sums", "known_error": "In our tests of r²SCAN, 11 of 136 crystals with a measured structure had an imaginary mode, and in 7 crystals whose lowest mode was at 20i to 73i cm⁻¹, VASP's lay within 9 cm⁻¹ of it."}, "notes": ["The force constants are from frozen waves at 6 distinct wavevectors, on a superlattice that is at least 9 Å across.", "The electrons are smeared by 0.15 eV, which weakens any anomaly that comes from the Fermi surface.", "The zone's boundary is listed only where a wave doubles the cell.", "In a metal an imaginary mode can depend on the functional: in our test on a compound without moments, one of about 70i cm⁻¹ in r²SCAN was a real 75 in PBEsol.", "The k-points can move a metal's low modes far: in our tests a denser mesh raised one by half in one metal, and made a large imaginary one real in another.", "The dispersion's lines are in the reciprocal axes of the conventional cell, and run from Γ up to the wave that doubles the primitive cell. A point with * is interpolated, which is least sure for the lowest branches, and can make a real mode imaginary. On a superlattice under 10 Å across, a low mode with * can be off by half or more, as one was in our test of HfVGe.", "A negative frequency is an imaginary one.", "The values leave out spin–orbit coupling."], "caution": "Some of these results are doubtful; see the notes after them.", "values": {"has_imaginary_modes": true, "most_imaginary_frequency_cm-1": -59, "most_imaginary_at": "Z", "highest_frequency_cm-1": 194, "optical_frequencies_at_gamma_cm-1": [-58, -58, 47, 47, 74, 74, 89, 90, 90, 93, 100, 100, 105, 105, 112, 124, 138, 138, 152, 152, 166, 166, 167, 174, 174, 181, 191], "frequencies_at_zone_boundary_cm-1": {"Z": [-59, -59, 32, 32, 33, 33, 53, 57, 73, 73, 93, 93, 94, 98, 98, 98, 105, 113, 138, 138, 144, 152, 152, 153, 166, 166, 174, 174, 188, 191], "M": [-6, -6, 57, 60, 61, 63, 79, 85, 86, 86, 94, 99, 99, 104, 107, 107, 116, 116, 123, 125, 132, 133, 144, 150, 151, 169, 169, 173, 194, 194], "A": [12, 12, 52, 57, 61, 63, 79, 79, 81, 86, 96, 97, 97, 107, 107, 108, 120, 120, 123, 125, 126, 136, 140, 150, 153, 170, 170, 174, 194, 194], "X": [32, 34, 37, 47, 56, 57, 69, 71, 86, 86, 89, 97, 98, 98, 106, 109, 114, 123, 126, 133, 142, 144, 151, 161, 163, 165, 165, 172, 189, 191], "R": [34, 36, 41, 46, 56, 56, 74, 75, 80, 82, 88, 97, 97, 98, 106, 110, 115, 117, 131, 133, 142, 142, 152, 162, 164, 165, 165, 171, 189, 191]}, "dispersion_cm-1": {"(ζ, 0, 0)": {"ζ = 0": [-58, -58, 0, 0, 0, 47, 47, 74, 74, 89, 90, 90, 93, 100, 100, 105, 105, 112, 124, 138, 138, 152, 152, 167, 167, 167, 174, 174, 181, 191], "ζ = 1/4*": [-40, -13, 29, 42, 44, 50, 62, 69, 70, 89, 93, 93, 95, 96, 100, 103, 113, 120, 125, 134, 136, 153, 156, 157, 164, 167, 172, 173, 186, 191], "ζ = 1/2": [32, 34, 37, 47, 56, 57, 69, 71, 86, 86, 89, 97, 98, 98, 106, 109, 114, 123, 126, 133, 142, 144, 151, 161, 163, 165, 165, 172, 189, 191]}, "(ζ, ζ, 0)": {"ζ = 0": [-58, -58, 0, 0, 0, 47, 47, 74, 74, 89, 90, 90, 93, 100, 100, 105, 105, 112, 124, 138, 138, 152, 152, 167, 167, 167, 174, 174, 181, 191], "ζ = 1/4*": [-25, 25, 46, 47, 52, 56, 59, 73, 89, 91, 93, 94, 95, 96, 102, 103, 113, 121, 124, 131, 134, 150, 153, 155, 157, 166, 171, 174, 188, 192], "ζ = 1/2": [-6, -6, 57, 60, 61, 63, 79, 85, 86, 86, 94, 99, 99, 104, 107, 107, 116, 116, 123, 125, 132, 133, 144, 150, 151, 169, 169, 173, 194, 194]}, "(0, 0, ζ)": {"ζ = 0": [-58, -58, 0, 0, 0, 47, 47, 74, 74, 89, 90, 90, 93, 100, 100, 105, 105, 112, 124, 138, 138, 152, 152, 167, 167, 167, 174, 174, 181, 191], "ζ = 1/4*": [-58, -58, 18, 18, 28, 43, 43, 73, 73, 78, 91, 91, 94, 99, 99, 100, 105, 113, 134, 138, 138, 152, 152, 161, 166, 166, 174, 174, 185, 191], "ζ = 1/2": [-59, -59, 32, 32, 33, 33, 53, 57, 73, 73, 93, 93, 94, 98, 98, 98, 105, 113, 138, 138, 144, 152, 152, 153, 166, 166, 174, 174, 188, 191]}}, "density_of_states": {"bin_width_cm-1": 10, "percent_of_modes": [0, 1, 2, 3, 3, 6, 3, 5, 6, 13, 7, 6, 4, 7, 4, 7, 7, 5, 2, 4], "percent_imaginary": 3.4}, "mean_frequency_cm-1": null, "zero_point_energy_meV_per_atom": null, "vibrational_entropy_J_per_K_mol_atoms": null, "isochoric_heat_capacity_J_per_K_mol_atoms": null}, "structure": {"cell": {"a": 4.619, "c": 11.135}, "sites": [["Sr", "2g", 0, 0.5, 0.2491], ["Pd", "1a", 0, 0, 0], ["Pd", "2g", 0, 0.5, 0.6275], ["Sn", "1c", 0.5, 0.5, 0.5], ["Sn", "1d", 0, 0, 0.5], ["Sn", "2g", 0, 0.5, 0.864], ["Ge", "1b", 0.5, 0.5, 0]], "relaxed_in": "r²SCAN", "starting_structure": "a calculated one from the Alexandria database"}, "ground_state": {"method": "r²SCAN", "program": "our DFT code", "energy_above_hull_meV_per_atom": 45, "magnetic_order": "none"}, "notes_on_the_results": {"notes": ["There are imaginary modes at 3 of the 6 wavevectors that were calculated. The lowest calculated mode is 59i cm⁻¹ at Z. It has 44% of its kinetic energy on Sn, 30% on Pd and 22% on Ge, and moves the atoms mostly perpendicular to c. So the crystal, as calculated, would distort at 0 K, unless zero-point motion prevents it. Heat can make such a structure stable, which harmonic phonons can't show.", "The sums over the modes don't count as values, since they need every mode to be real. With every imaginary mode, which is 3.4% of all, taken as a real one of the same size, the sums over the zone give a mean frequency of 109 cm⁻¹, a zero-point energy of 20.3 meV per atom, and at 298 K an entropy of 44.8 and a heat capacity of 24.3 J/(K·mol of atoms)."]}, "run_times": {"this_property": ["Our DFT code, r²SCAN single point (10 atoms, 256 k-points): 45 s on 4 vCPUs (Intel Xeon).", "Our DFT code, r²SCAN single point, 49 runs: from 19 s (10 atoms, 256 k-points) to 2.0 min (20 atoms, 128 k-points) on 16 vCPUs, summing to 42 min.", "phonopy, phonon spectrum and thermal properties from given force constants (10 atoms): 2 s on 4 vCPUs (AMD EPYC).", "phonopy, phonon density of states from given force constants (10 atoms): 2 s on 4 vCPUs (AMD EPYC).", "phonopy, phonon dispersion from given force constants (10 atoms): 2 s on 4 vCPUs (AMD EPYC).", "Together these used 11 vCPU-hours."]}}